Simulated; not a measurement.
{"formula": "AgB3O5", "space_group": "Pna2_1", "property": "Seebeck coefficient against doping and temperature", "of": {"carriers": "holes"}, "method": {"name": "Boltzmann equation at a constant relaxation time, on HSE06's bands with spin–orbit coupling, as our own script fitted them to its levels and r²SCAN's", "program": "The DFT code and BoltzTraP2 26.3.1", "known_error": "In our only tests with gaps over 1 eV in r²SCAN, on three oxides and TiCoSb, whose gaps reach 2.2 eV, it fell short of all 14 measured coefficients, typically by a third. Our checks add no k-points between the lines that a note describes, so a value can occasionally be off by several times what they show, above all where many bands cross near an edge, as in a supercell."}, "notes": ["Each mass is that of one parabolic band with as many holes and the same conductivity or Seebeck coefficient.", "The values without an axis are for grains of all orientations side by side.", "While one sign of carrier conducts, the coefficient depends on how the relaxation time changes with energy, and not on its length. The second set of values has scattering in proportion to the density of states, which in doped crystals missed measurements by more, nearly always falling short, and sometimes had the wrong sign.", "Doping only moves the Fermi level in the static crystal's bands, which is crude at 10²¹ per cm³. Phonon drag and polarons are left out, and whether the crystal can be so doped or so heated isn't calculated.", "The remaining notes are on the crystal's structure and ground state.", "r²SCAN puts Cu's and Ag's filled d levels too high, so such a compound's gap is typically 0.8 to 1.5 eV too narrow, and can close."], "caution": "Some of these results are doubtful; see the notes after them.", "structure": {"cell": {"a": 10.349, "b": 8.317, "c": 3.874}, "sites": [["Ag", "4a", 0.0776, 0.0877, 0], ["B", "4a", 0.028, 0.3981, 0.4226], ["B", "4a", 0.1636, 0.7447, 0.1554], ["B", "4a", 0.1861, 0.4584, 0.9647], ["O", "4a", 0.035, 0.7448, 0.0617], ["O", "4a", 0.0727, 0.5072, 0.7214], ["O", "4a", 0.1324, 0.3518, 0.2137], ["O", "4a", 0.2058, 0.8882, 0.2849], ["O", "4a", 0.2352, 0.6095, 0.1166]], "relaxed_in": "r²SCAN", "starting_structure": "a calculated one from the Materials Project"}, "values": {"net_doping_per_cm3": [1e+18, 1e+19, 1e+20, 1e+21], "seebeck_coefficient_microvolt_per_K": {"300 K": [773, 575, 376, 176], "600 K": [823, 624, 426, 227], "900 K": [853, 655, 456, 258]}, "seebeck_coefficient_with_scattering_by_density_of_states_microvolt_per_K": {"300 K": [768, 570, 372, 173], "600 K": [810, 612, 413, 212], "900 K": [843, 645, 446, 247]}, "seebeck_coefficient_by_axis_microvolt_per_K": {"a": {"300 K": [null, null, null, null], "600 K": [null, null, null, null], "900 K": [null, null, null, null]}, "b": {"300 K": [750, 552, 354, 157], "600 K": [834, 635, 437, 243], "900 K": [873, 675, 477, 280]}, "c": {"300 K": [787, 588, 389, 184], "600 K": [816, 618, 419, 217], "900 K": [838, 640, 441, 241]}}, "conductivity_over_relaxation_time_1e18_per_ohm_m_s": {"300 K": [0.0024, 0.023, 0.23, 2.2], "600 K": [0.0017, 0.017, 0.17, 1.6], "900 K": [0.0013, 0.013, 0.12, 1.2]}, "conductivity_over_relaxation_time_by_axis_1e18_per_ohm_m_s": {"a": {"300 K": [null, null, null, null], "600 K": [null, null, null, null], "900 K": [null, null, null, null]}, "b": {"300 K": [0.0024, 0.023, 0.23, 2.0], "600 K": [0.0016, 0.016, 0.16, 1.5], "900 K": [0.0013, 0.013, 0.13, 1.2]}, "c": {"300 K": [0.0044, 0.044, 0.44, 4.3], "600 K": [0.0032, 0.032, 0.32, 3.0], "900 K": [0.0023, 0.023, 0.22, 2.1]}}, "fermi_level_below_the_valence_band_top_eV": {"300 K": [-0.18, -0.12, -0.06, 0.0], "600 K": [-0.41, -0.29, -0.17, -0.05], "900 K": [-0.66, -0.48, -0.3, -0.11]}, "conductivity_mass_in_electron_masses": {"300 K": [12, 12, 12, 13], "600 K": [17, 17, 17, 18], "900 K": [23, 23, 23, 24]}, "seebeck_mass_in_electron_masses": {"300 K": [8.7, 8.7, 8.6, 7.7], "600 K": [6.4, 6.4, 6.4, 6.0], "900 K": [5.4, 5.4, 5.4, 5.2]}, "highest_power_factor_over_relaxation_time_1e10_W_per_m_K2_s": {"300 K": 6.8, "600 K": 8.1, "900 K": 7.9}, "doping_at_that_power_factor_per_cm3": {"300 K": 9e+20, "600 K": 1e+21, "900 K": 1e+21}, "seebeck_coefficient_at_that_power_factor_microvolt_per_K": {"300 K": 186, "600 K": 227, "900 K": 258}, "gap_of_these_bands_eV": 3.96}, "ground_state": {"method": "r²SCAN", "program": "dft", "energy_above_hull_meV_per_atom": 7, "magnetic_order": "none"}, "notes_on_the_results": {"notes": ["The holes are so heavy that they may hop rather than move in bands, which the calculation assumes.", "The bands are r²SCAN's, corrected by a fit to HSE06's own levels at 38 k-points. Near the edges the fit misses a point that is left out of it by about 3 meV, on average.", "The bands have a gap of 3.96 eV, against a gap of 2.67 eV in r²SCAN with spin–orbit coupling.", "Within 0.3 eV of their top, the valence bands have maxima at the zone-boundary point k = (0, 0.5, 0.5) (one valley, in one spin–orbit branch), at the zone-boundary point k = (0.5, 0.5, 0.5) (one valley, shared by 3 bands of one spin), at the zone-boundary point k = (0.5, 0, 0.5) (one valley, shared by 3 bands of one spin, 0.11 eV lower), at the zone-boundary point k = (0.5, 0, 0.5) (one valley, in one spin–orbit branch, 0.13 eV lower) and further off at other points. Here k is in the reciprocal axes of the conventional cell. Valleys with a barrier of under 15 meV between them count as one. Where the coupling parts the spins, a valley that is named for a point may lie beside it. Where two bands cross, the interpolation can make the crossing look like a valley.", "The sums count the calculated bands' states within 1.2 eV of the band edges, with BoltzTraP2's limit on the Fermi function's argument (fd._FD_XMAX) set to 60. For the second set, our script finds the mean squared velocity at each energy in bins of 0.005 meV, on up to eight randomly shifted k-meshes.", "BoltzTraP2 interpolated the bands from 175 k-points that symmetry leaves distinct, and misses further points near the edges by about 3 meV. The crystal's lattice planes lie up to 10.3 Å apart, so each k-point near a band edge was put on a line of 12 across the zone, at right angles to those planes. As a check, the sums were repeated with lines of half as many, and with a Fourier series that is smoother from one line to the next, each time with other random shifts. That changes the given tables of Seebeck coefficients and conductivities by 1% or less, with a coefficient's size taken as at least 86 μV/K and at most 500. Any that it changes by over 5%, or doesn't give, is null, as is an axis's coefficient wherever its conductivity is. So is any mass or power factor that rests on one, or itself changes by over 10%, or whose best doping isn't settled.", "The highest power factor is sought among the dopings of 10¹⁷ to 10²¹ per cm³ that give the coefficient the carriers' own sign, and leave the Fermi level within 0.5 eV of the gap. At 600 and 900 K it is still rising at one of those limits.", "The remaining notes are on the crystal's structure and ground state.", "The crystal lies 7 meV per atom above another structure of this formula, one built by analogy with a form of LiB₃O₅, in space group Pna2_1 too but 11% larger in volume."]}, "run_times": {"this_property": ["r²SCAN+SOC single point with band energies, 3 runs (36 atoms, 36 k-points): from 31 s (bands at 8 k-points) to 76 s (bands at 69 k-points) on 16 vCPUs (AMD EPYC), summing to 2.6 min.", "Gaussian-process model of a hybrid's correction to the bands, 3 runs: 1 s each on 4 vCPUs (AMD EPYC), summing to 3 s.", "HSE06+SOC single point with band energies, 5 runs (36 atoms, 12 k-points, bands at 6 k-points, light settings): 2.2 to 2.8 min each on 32 vCPUs (AMD EPYC), summing to 13 min.", "r²SCAN+SOC single point with band energies, 2 runs (36 atoms, 36 k-points, bands at 61 k-points): 82 s to 2.9 min each on 16 vCPUs (Intel Xeon).", "BoltzTraP2, band interpolation and Boltzmann transport, 3 runs (36 atoms, 32 bands): from 37 s (175 irreducible k-points) to 44 s (94 irreducible k-points) on 4 vCPUs (Intel Xeon), summing to 2.1 min.", "BoltzTraP2, band interpolation and search for valleys (36 atoms, 32 bands, 59 irreducible k-points): 2 s on 4 vCPUs (Intel Xeon).", "Together these used 8.8 vCPU-hours."]}}